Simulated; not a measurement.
{"formula": "CrPSe3", "space_group": "Pnma", "property": "magnetic ground state among collinear orders", "method": {"name": "r²SCAN+rVV10", "program": "dft", "known_error": "On insulators without a U in our tests, it told rightly whether a magnet has a net moment or is an antiferromagnet in 124 of 135, missed measured ordered moments by 0.4 μB on average, and gave an order to 9 of 22 that really have none. Its competing phases and elements may have used any of our builds. Put on one zero, their energies agreed within 0.13 meV per atom in nine of ten, but about one magnetic run in fifty ended in another state."}, "notes": ["The moments are spins alone, and a site's is that within a sphere whose radius is about 0.4 of its atom's shortest bond.", "A label such as Se1 counts that element's sites, in the structure's order."], "caution": "Some of these results are doubtful; see the notes after them.", "structure": {"cell": {"a": 9.393, "b": 3.582, "c": 13.28}, "sites": [["Cr", "4c", 0.1508, 0.25, 0.0432], ["P", "4c", 0.0636, 0.25, 0.6407], ["Se", "4c", 0.0039, 0.25, 0.8879], ["Se", "4c", 0.1696, 0.25, 0.4839], ["Se", "4c", 0.2941, 0.25, 0.2067]], "relaxed_in": "r²SCAN+rVV10", "starting_structure": "a guess, made by putting other elements into another crystal's structure, and relaxing or resizing it with learned potentials"}, "values": {"magnetic_order": "ferromagnetic", "kind_of_order_is_decided_in_this_method": true, "net_moment_μB_per_formula_unit": 3.0, "magnetisation_T": 0.31, "site_moments_μB": {"Cr": 2.87, "P": 0.04, "Se1": -0.11, "Se2": -0.04, "Se3": -0.04}, "list_of_orders": [{"order": "parallel spins", "energy_meV_per_magnetic_atom": 0}, {"order": "spins opposed in none of the Cr–Cr pairs at 3.54 Å, all at 6.90 Å and half at 7.13 Å", "energy_meV_per_magnetic_atom": 2.4}, {"order": "spins opposed in none of the Cr–Cr pairs at 3.54 Å, none at 6.90 Å and all at 7.13 Å", "energy_meV_per_magnetic_atom": 2.9}, {"order": "spins opposed in half of the Cr–Cr pairs at 3.54 Å, half at 6.90 Å and half at 7.13 Å", "energy_meV_per_magnetic_atom": 15.9}, {"order": "spins opposed in all of the Cr–Cr pairs at 3.54 Å, all at 6.90 Å and none at 7.13 Å", "energy_meV_per_magnetic_atom": 28}]}, "measured": ["Measured on CrPSe3 (C2/m): ordered moment 3.2 μB (for Cr, 25 K, neutron powder diffraction)."], "ground_state": {"method": "r²SCAN+rVV10", "program": "dft", "energy_above_hull_meV_per_atom": 58}, "notes_on_the_results": {"notes": ["By their coarse meshes of k-points, the list's energies can be several meV off.", "This is the lowest state found from 13 collinear starts. The list's distances and energies, per Cr, are from rougher runs with fewer k-points, on the structure relaxed from parallel spins. With the two compared states relaxed and with the full k-points, the best other state lies 2.8 meV per Cr higher. The list leaves out further states, from +17.1 up.", "Calculated moments can open a gap as narrow as this crystal's in one that is really a metal, as r²SCAN's do in TaSe₂, though a real gap may also be wider."]}}